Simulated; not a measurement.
{"step": "Rh(EtCp)(CO)2* + O* → Rh(EtCp)(CO)* + CO2*", "covered_by": "O*, 12 in the cell, or 7.6 a nm²", "abbreviations": {"EtCp": "ethylcyclopentadienyl, C7H9"}, "face": "Rh(111)", "about": "Part of a network of reactions for the thermal atomic layer deposition of Rh on itself. The slab was cut from the crystal at rev-vdW-DF2's lattice (a = 3.811 Å), and is 6.6 Å thick, with its lowest 50% of atoms held. In rev-vdW-DF2's tests of this slab with Cl, CO and an adatom, a finer k-mesh than the energies' moved an energy of adsorption by up to 0.01 eV (0.6%), a wider cell (where the site was the same) by 0.04 eV (2.1%), and more held layers by 0.06 eV (3.0%), where the percentages are of those energies' mean size. The clean slab has no moment in rev-vdW-DF2, but r²SCAN+rVV10 has a magnetic state that is 3 meV an atom lower, which isn't used.", "method": "Plane-wave PAW DFT in our DFT code. rev-vdW-DF2 made the structures and vibrations, from starts that learned potentials proposed, and r²SCAN+rVV10, optB88-vdW and RPBE are single points on those structures. optB88-vdW is close kin to rev-vdW-DF2, so their agreement shows little. RPBE has no dispersion, so it binds large fragments too weakly, to the slab and to each other. A star marks what is adsorbed. Energies are electronic, with no zero-point energy unless they say so. PET-MAD ran with D3 dispersion. The slab is Rh100, with its lowest 50 atoms held, in a cell of 1.57 nm² by 25 Å, with a dipole correction. Its k-mesh is 2×2 shifted for structures and 3×3 for energies, which are extrapolated from a Gaussian smearing of 0.2 eV. Each energy had a search for lower electronic states. rev-vdW-DF2's also tested for a magnet, and the other methods have spin only where it found one. In a bond or a structure the slab's atoms are marked (s) and the layer's (l), and z is from the slab's highest atom under the layer alone. Atoms count as bonded within 1.22 times the sum of their covalent radii plus 0.1 Å, and hollows of different stacking aren't told apart. Wavenumbers are with the slab held still, so by the reduced mass the stretch of a bond to one of its atoms is too low, by up to about half where that atom is much the lighter. The layer is held still too, so the stretch of a heavy atom's bond to one of its light atoms can be several times too low. The layer's copies are spectators, and whatever the equation names is added to them. Every structure has that same count, which stay whole on the slab but are arranged anew, and its energy is taken against the layer alone, as its own search arranged it, which needn't be the lowest way. What is added can squeeze the spectators into the rest of a small cell, which can cost more than on a wide face at this coverage. Only a metal atom that is added, bare or in a complex, may bond to spectators, and not if one of its ligands is their like. Any other bond to one counts as another species, and so as another step. Whether such a layer would form, or last at a process's temperature, isn't tested here. Each reactant and product is at its lowest found, in a cell of its own with the whole layer. But Rh(EtCp)(CO)2* was sought by landing the free molecule, so a lower form may lie behind a barrier. A path may pass through such a form, and the values still count from the given one.", "the_layer_alone_in_rev-vdW-DF2": {"copies_by_their_bonds": {"O to 3 Rh": 12}}, "search": "The learned potential PET-MAD began 18 scans and 40 guesses with the bonds half made, tried tops in 80 further arrangements of the spectators, and refined the lowest. DFT tried 3 of its lowest paths, and a lower one may exist. Moves between sites, of the spectators too, are taken to be faster than the step.", "known_errors": ["Against 15 barriers of small molecules on Ru, Rh, Ir and NiAl, derived from measurements (three are those of functionals that match molecular beams, one of them RPBE), the mean absolute error was 0.41 eV (46% of the mean size) in rev-vdW-DF2, 0.50 (55%) in r²SCAN+rVV10, 0.35 (39%) in optB88-vdW and 0.16 (18%) in RPBE. On average rev-vdW-DF2 put the 7 from the gas 0.56 eV (77%) too low, the 5 splittings on the surface 0.29 eV (31%) too low and the 3 recombinations 0.28 eV (22%) too high. In rev-vdW-DF2, 29 differences between them of over 0.2 eV (0.87 on average) were 58% off, and 86% had the right sign. So rev-vdW-DF2 missed our pass mark (0.2 eV and 25%, with differences under 50% off and 85% right in sign). RPBE met it. Trends between faces are barely tested. No measured case had a halogen, a precursor or a large ligand, or was on Mo or a silicide.", "In all 26 whole reactions that were checked against tabulated enthalpies (of metal halides, carbonyls and RuO₄), all four methods put the way from the gaseous precursor to the film too far uphill, by a mean 1.6 to 1.9 eV a molecule (47% to 57% of the mean size). Their spread doesn't show this error, and how it's shared among the steps is unknown.", "That check is of clean faces. Among spectators only two values were checked, water's binding among O on Ru and CO's barrier to burning among O on Rh (with 0.44 of a layer, against the measured 0.5), and the mean absolute error was 0.18 eV (20% of the mean size) in rev-vdW-DF2, 0.33 (37%) in r²SCAN+rVV10, 0.18 (21%) in optB88-vdW and 0.27 (30%) in RPBE. These are too few for a pass.", "A lower arrangement may exist. A fragment that is no step's reactant has seldom had such a start.", "Of 161 random states and tops on covered faces, a search twice as long from another seed found one lower by over 0.1 eV for 29 (18%), by 1.12 eV at most, and only a higher one for 25. It found one for 1 of the 2 that had none.", "In 14 random cases with no spin in the narrower cells, VASP's r²SCAN+rVV10 gave the saddles' heights over their two ends within 0.008 eV of this program's on average (1.0% of their mean size), and 0.04 eV at worst."], "outcome": "The top is a saddle that was converged on DFT's forces, with a negative curvature along its mode. DFT relaxations from its two sides gave the structures before and after it. Those could stop at 0.05 eV/Å, so either may be a shelf and no true minimum.", "top_above_the_reactants_eV": {"covered": {"rev-vdW-DF2": 0.96, "r²SCAN+rVV10": 1.05, "optB88-vdW": 0.95, "RPBE": 1.32, "range": "0.37 eV, 35% of their mean size (0.10 eV without RPBE)"}, "clean": {"rev-vdW-DF2": 1.3, "r²SCAN+rVV10": 1.4, "optB88-vdW": 1.3, "RPBE": 1.42}}, "rise_of_the_top_from_the_clean_face_eV": {"rev-vdW-DF2": 1.43, "r²SCAN+rVV10": 1.34, "optB88-vdW": 1.4, "RPBE": 1.86, "range": "0.52 eV, 34% of their mean size (0.09 eV without RPBE)", "signs": "agree"}, "rates": {"about": "By transition-state theory, at kT/h over the highest in free energy of the top and the two sides, with no tunnelling, diffusion or count of equivalent paths. Where two fragments meet, a constant is per site, and is to be multiplied by both coverages. The adsorbate's atoms vibrate harmonically on a rigid slab, with imaginary modes and those under 50 cm⁻¹ raised to that, which understates the entropy of what is loosely bound. They leave out the layer's own vibrations and the entropy of its arrangements. The products apart have no energy here, so no rise to them is counted.", "°C": [200, 300, 400], "forward": {"rev-vdW-DF2_zero_point_change_to_the_top_eV": -0.04, "rev-vdW-DF2_prefactor_over_the_top_at_300_°C_per_s": "2.6e+12", "log10_rate_constant_per_s": {"rev-vdW-DF2": [2.5, 4.3, 5.5], "r²SCAN+rVV10": [1.7, 3.6, 4.9], "optB88-vdW": [2.7, 4.4, 5.6], "RPBE": [-1.2, 1.2, 2.9], "range": [3.9, 3.2, 2.7], "range_without_RPBE": [1.0, 0.8, 0.7]}}}, "in_rev-vdW-DF2": {"apart": {"Rh(EtCp)(CO)2*": "Rh to 3 Rh; C to 1 Rh (×2)", "O*": "O to 3 Rh"}, "along_the_path": {"before": {"eV_against_the_top_on_the_structures_mesh": -0.91, "parting_Rh1–C20_Å": 2.1, "forming_C20–O22_Å": 2.95, "bonded": "Rh to 3 Rh; C to 1 Rh (×2); O to 3 Rh"}, "top": {"eV_against_the_top_on_the_structures_mesh": 0.0, "parting_Rh1–C20_Å": 2.15, "forming_C20–O22_Å": 1.86, "bonded": "Rh to 3 Rh; C to 1 Rh (×2); O to 2 Rh"}, "after": {"eV_against_the_top_on_the_structures_mesh": -0.86, "parting_Rh1–C20_Å": 3.06, "forming_C20–O22_Å": 1.29, "bonded": "Rh to 3 Rh; C to 1 Rh (×2); O to 1 Rh"}}, "at_the_top": {"bonds_to_the_slab_Å": {"Rh1–Rh(s)": [2.69, 2.7, 2.74], "C18–Rh(s)": [1.99], "C20–Rh(s)": [2.1], "O22–Rh(s)": [1.97, 2.09]}, "own_bonds_Å": {"C2–C6": 1.53, "Rh1–C9": 2.31, "C6–C9": 1.5, "Rh1–C10": 2.29, "C9–C10": 1.44, "Rh1–C12": 2.29, "C10–C12": 1.43, "Rh1–C14": 2.21, "C12–C14": 1.43, "Rh1–C16": 2.24, "C9–C16": 1.43, "C14–C16": 1.44, "Rh1–C18": 2.03, "C18–O19": 1.18, "Rh1–C20": 2.15, "C20–O21": 1.18}, "bader_charge_e": -0.3, "bader_charges_e": {"Rh1": 0.45, "C2": 0.03, "C6": 0.06, "C9": -0.05, "C10": -0.1, "C12": -0.07, "C14": -0.07, "C16": -0.08, "C18": 0.85, "O19": -1.08, "C20": 0.97, "O21": -1.09, "O22": -0.7}, "work_function_eV": {"the_layer_alone": 6.37, "with_it": 5.27}, "wavenumbers_cm-1": "345i 49 56 71 79 108 119 126 139 148 153 212 223 233 257 274 292 306 330 347 370 383 390 419 440 484 550 559 584 627 759 807 825 835 886 895 925 970 1010 1035 1039 1053 1054 1191 1217 1245 1294 1339 1355 1373 1385 1414 1437 1451 1458 1762 1825 2910 2951 2987 3014 3030 3136 3141 3151 3162", "to_the_nearest_spectators_Å": ["H11–O(l) 2.09", "H13–O(l) 2.25", "H5–O(l) 2.89"], "structure_Å": "Rh1 0.00 0.00 2.13; C2 1.48 -3.28 3.87; H3 2.31 -3.83 4.33; H4 0.61 -3.96 3.82; H5 1.77 -3.05 2.83; C6 1.17 -2.01 4.66; H7 0.87 -2.29 5.69; H8 2.07 -1.39 4.77; C9 0.06 -1.18 4.12; C10 -1.04 -1.66 3.32; H11 -1.16 -2.67 2.95; C12 -1.97 -0.59 3.13; H13 -2.92 -0.65 2.62; C14 -1.41 0.58 3.73; H15 -1.86 1.57 3.72; C16 -0.17 0.22 4.35; H17 0.49 0.89 4.90; C18 1.97 -0.41 1.91; O19 2.89 -0.45 2.65; C20 0.45 2.09 1.94; O21 0.10 2.90 2.72; O22 2.17 2.59 1.43; Rh(s) -1.20 -0.66 -0.18; Rh(s) 1.51 -0.71 0.01; Rh(s) 0.09 1.62 -0.08; Rh(s) 2.78 1.63 -0.18; Rh(s) 1.47 3.87 -0.07; O(l) -1.16 -3.69 1.13; O(l) -3.88 0.77 1.15; O(l) 4.00 -3.77 1.14"}}, "notes": ["Some of the clean face's values are from a cell of another width."], "doubts": ["Some of these results are doubtful; see the notes after them."], "notes_on_the_results": {"doubts": ["On PET-MAD 13 of 112 starts of Rh(EtCp)(CO)2* on the clean face broke up, so it may split as it lands. Its state is only the lowest that stayed whole."]}, "run_times": ["a search for a fragment's layers with the learned potential PET-MAD (133 atoms): 1,316 s on 16 vCPUs (AMD EPYC).", "anneals by molecular dynamics, and relaxations with a learned potential, and not DFT (112 atoms): 91 s on one shared H100.", "relaxations with a learned potential, and not DFT (112 atoms): 1 s on one shared H100.", "rev-vdW-DF2 relaxation of a slab in our DFT code, 5 runs (112 atoms): 83 to 117 s each on 16 vCPUs (AMD EPYC, Intel Xeon).", "rev-vdW-DF2 single point on a slab in our DFT code, with a search for lower electronic states, 4 runs (112 to 134 atoms): 50 to 1,167 s each on 16 vCPUs (AMD EPYC).", "a search for a fragment's poses with the learned potential PET-MAD (121 atoms): 2,122 s on 16 vCPUs (AMD EPYC).", "a search for a step's saddles with the learned potential PET-MAD, 2 runs (122 to 134 atoms): 3,581 to 4,120 s each on 16 vCPUs (AMD EPYC, Intel Xeon).", "a search for a fragment's poses among spectators with the learned potential PET-MAD (133 atoms): 2,331 s on 16 vCPUs (Intel Xeon).", "rev-vdW-DF2 search for a saddle and its ends in our DFT code, with the learned potential PET-MAD choosing the steps (134 atoms): 2,676 s on 16 vCPUs (Intel Xeon).", "r²SCAN+rVV10 single point on a slab in our DFT code, with a search for lower electronic states, 2 runs (112 to 134 atoms): 305 to 872 s each on 16 vCPUs (AMD EPYC, Intel Xeon).", "optB88-vdW single point on a slab in our DFT code, with a search for lower electronic states, 2 runs (112 to 134 atoms): 109 to 235 s each on 16 vCPUs (AMD EPYC, Intel Xeon).", "RPBE single point on a slab in our DFT code, with a search for lower electronic states, 2 runs (112 to 134 atoms): 99 to 103 s each on 16 vCPUs (AMD EPYC).", "rev-vdW-DF2 force constants of an adsorbate by finite differences in our DFT code, 4 runs (134 atoms): 1,162 to 4,120 s each on 16 vCPUs (AMD EPYC, Intel Xeon)."]}